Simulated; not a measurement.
{"formula": "Sr2Zn3In4Sn", "space_group": "P-4m2", "property": "Mössbauer parameters", "of": {"nucleus": "119Sn"}, "method": {"name": "r²SCAN", "program": "dft", "known_error": "In our tests its isomer shifts missed 27 measured ones by 0.12 mm/s on average, and its splittings were typically a quarter off, and too large for tin(II)."}, "notes": ["The parameters are for atoms at rest. Velocities are for the γ ray of 23.87 keV. The splitting has the sign of eQVzz, for the excited level's tabulated quadrupole moment Q of −132 mb (Stone, IAEA, INDC(NDS)-0833, 2021).", "The isomer shift is against CaSnO₃ or SnO₂, from the density at the nucleus by a straight line that is fitted to the measured shifts of 27 sites. How well it ranks similar crystals hasn't been tested.", "Spin–orbit coupling is left out, which can move the gradients at and beside In and Sn. In our tests it moved some heavy elements' by next to nothing, and Bi's in Bi₂Se₃ by over half."], "values": {"sites": {"Sn": {"isomer_shift_mm_per_s": 2.14, "quadrupole_splitting_mm_per_s": 0.75, "Vzz_1e21_V_per_m2": -9.03, "asymmetry": 0, "Vzz_axis": "along c"}}}, "structure": {"cell": {"a": 4.583, "c": 11.933}, "sites": [["Sr", "2g", 0, 0.5, 0.2587], ["Zn", "1a", 0, 0, 0], ["Zn", "2g", 0, 0.5, 0.6327], ["In", "1c", 0.5, 0.5, 0.5], ["In", "1d", 0, 0, 0.5], ["In", "2g", 0, 0.5, 0.8531], ["Sn", "1b", 0.5, 0.5, 0]], "relaxed_in": "r²SCAN", "starting_structure": "a calculated one from the Alexandria database"}, "ground_state": {"method": "r²SCAN", "program": "dft", "energy_above_hull_meV_per_atom": 51, "magnetic_order": "none"}, "notes_on_the_results": {"notes": ["By Löwdin's projections, Sn's valence shell holds 1.32 s and 2.80 p electrons, of which the p orbital along the axis of Vzz holds 0.95 electrons, and the two across it 0.92 each on average. These counts move charge from anions to cations, so they compare only between sites with like neighbours, and to about 0.03 electron. In our tests an imbalance of under 0.2 electron followed the gradient poorly. In a few test crystals an s electron was worth about +3.6 mm/s of shift, and a p electron −0.4."]}, "run_times": {"this_property": ["r²SCAN single point with electric field gradients, 2 runs (10 atoms): 17 s (768 k-points) and 29 s (1,620 k-points) on 16 vCPUs (AMD EPYC).", "r²SCAN single point (10 atoms, 384 k-points): 57 s on 4 vCPUs (AMD EPYC).", "Together these used 16 vCPU-minutes."]}}